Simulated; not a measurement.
{"formula": "KHgSbBr6", "space_group": "P312", "property": "relaxed structure and formation energy", "method": {"name": "r²SCAN+rVV10", "program": "dft"}, "notes": ["A learned potential took the relaxation's first steps, and DFT finished it. No distortion of lower symmetry was looked for, except any that an order of spins or orbitals brings, so the crystal may be unstable against one.", "The values with spin–orbit coupling rest on a further run, with no atom moved. All the others leave it out.", "The hull is built from a list of measured and predicted phases of these elements, in the same method. Most of those were relaxed by a learned potential and then loosely by DFT, which in a few left the potential's cell as it was.", "Our list of phases has no other structure of this formula, so none was compared.", "The gap of a halide in r²SCAN+rVV10 is typically 25 to 35% too narrow, by our tests."], "structure": {"cell": {"a": 7.234, "c": 6.899}, "sites": [["K", "1a", 0, 0, 0], ["Hg", "1d", "1/3", "2/3", 0.5], ["Sb", "1f", "2/3", "1/3", 0.5], ["Br", "6l", 0.3693, -0.0002, 0.2629]], "relaxed_in": "r²SCAN+rVV10", "before_relaxation": {"source": "a calculated one from the Alexandria database", "space_group": "P312", "cell": {"a": 7.369, "c": 7.294}, "sites": [["K", "1a", 0, 0, 0], ["Hg", "1d", "1/3", "2/3", 0.5], ["Sb", "1f", "2/3", "1/3", 0.5], ["Br", "6l", 0.3707, 0.0023, 0.2748]]}}, "values": {"formation_energy_eV_per_atom": -0.889, "energy_above_hull_meV_per_atom": 46, "cohesive_energy_eV_per_atom": 2.37, "band_gap_eV": 2.19, "gap_is_direct": false, "least_direct_gap_eV": 2.65, "density_g_per_cm3": 4.47, "volume_Å3_per_atom": 34.74, "magnetic_order": "none", "formation_energy_with_spin_orbit_eV_per_atom": -0.879, "band_gap_with_spin_orbit_eV": 2.16, "least_direct_gap_with_spin_orbit_eV": 2.59, "dimensions_of_bonding": 3, "is_polar": false, "nearest_neighbours_Å": {"Hg–Br": 2.82, "Sb–Br": 2.82, "K–Br": 3.23}, "neighbours": {"K": "6 Br at 3.23 Å [KBr₆ octahedron]", "Hg": "6 Br at 2.82 Å [HgBr₆ octahedron, angles 84 to 97°]", "Sb": "6 Br at 2.82 Å [SbBr₆ octahedron, angles 84 to 97°]", "Br": "1 Hg at 2.82 Å, 1 Sb at 2.82 Å (Hg–Br–Sb 96°) and 1 K at 3.23 Å"}, "lowest_mixture_of_other_formulas": [{"formula": "K3Sb2Br9", "space_group": "P2_1/c", "share_of_atoms": 0.518, "formation_energy_eV_per_atom": -1.264, "structure_is_by_analogy": true}, {"formula": "HgBr2", "space_group": "Cmc2_1", "share_of_atoms": 0.333, "formation_energy_eV_per_atom": -0.542, "structure_is_from": "the Materials Project"}, {"formula": "SbBr3", "space_group": "Pnma", "share_of_atoms": 0.148, "formation_energy_eV_per_atom": -0.663, "structure_is_from": "the Materials Project"}], "energy_above_that_mixture_meV_per_atom": 46}, "notes_on_the_results": {"notes": ["Through its 6 Br, Hg shares edges with 3 Sb. Through its 6 Br, Sb shares edges with 3 Hg. That count leaves out K.", "The formation energy is relative to bcc K, solid Hg, rhombohedral Sb and solid Br₂.", "No moments survive from a start with parallel spins.", "The band gap is indirect, from A to Γ. The least direct gap lies at a point near k = (0.06, 0, 0.11). Here k is in the reciprocal axes of the conventional cell."], "on_the_method": {"known_error": "On compounds with a large volume per atom in our tests, it missed measured formation enthalpies by 0.06 eV per atom and volumes by 1.7% on average. Its competing phases and elements may have used any of our builds. Put on one zero, their energies agreed within 0.13 meV per atom in nine of ten, but about one magnetic run in fifty ended in another state."}}, "run_times": {"relaxation_and_ground_state": ["The learned potential PET-MAD, first guess at the structure, which DFT may not use (9 atoms): 12 s on 4 vCPUs (AMD EPYC).", "r²SCAN+rVV10 single point, 3 runs (9 atoms): from 9 s (3×3×3 k-mesh) to 88 s (4×4×4 k-mesh, spin-polarised) on 4 vCPUs (Intel Xeon), summing to 1.9 min.", "r²SCAN+rVV10 relaxation (9 atoms, 4×4×4 k-mesh, 7 steps): 21 s on 16 vCPUs (Intel Xeon).", "r²SCAN+rVV10 single point with band energies, 2 runs (9 atoms, 4×4×4 k-mesh): 25 s (bands at 12 k-points) and 29 s (bands at 34 k-points) on 4 vCPUs (Intel Xeon).", "r²SCAN+rVV10+SOC single point with band energies (9 atoms, 3×3×3 k-mesh, bands at 11 k-points): 17 s on 16 vCPUs (AMD EPYC).", "Together these used 22 vCPU-minutes."]}}